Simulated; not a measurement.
{"formula": "K3AcBi2S6", "space_group": "C2/m", "property": "refractive index and optical absorption", "method": {"name": "r²SCAN with spin–orbit coupling, by independent particles, with the shift that would give HSE06's gap without the coupling, and without excitons, local fields or phonons", "program": "dft", "known_error": "In our tests it missed 15 measured gaps of compounds of Tl, Pb or Bi by 0.4 eV on average, mostly too low, and eight refractive indices were 4% too high."}, "notes": ["Each transition is smeared by 0.1 eV, which limits how well an onset is placed.", "The remaining notes are on the crystal's structure and ground state.", "Without spin–orbit coupling, the gap in r²SCAN+rVV10 of a compound of Pb, Bi or Po can be far wider than the real one, as it is in PbTe and Bi₂Te₃.", "With spin–orbit coupling a gap in r²SCAN+rVV10 is usually too narrow, so it needn't be nearer the real one than the gap without."], "structure": {"cell": {"a": 7.283, "b": 12.619, "c": 7.725, "beta": 108.37}, "sites": [["K", "2a", 0, 0, 0], ["K", "4g", 0, 0.3337, 0], ["Bi", "4h", 0, 0.1668, 0.5], ["Ac", "2d", 0, 0.5, 0.5], ["S", "4i", 0.2262, 0, 0.7158], ["S", "8j", 0.2447, 0.3269, 0.7152]], "relaxed_in": "r²SCAN+rVV10", "starting_structure": "a calculated one from the Alexandria database"}, "values": {"refractive_index_at_long_wavelengths": 2.57, "electronic_permittivity": 6.59, "refractive_index_at_589_nm": 2.9, "refractive_index_at_589_nm_by_polarisation": {"perpendicular to the ab plane": 2.68, "along b": 3.0, "along a": 3.0}, "birefringence_at_long_wavelengths": 0.204, "birefringence_at_589_nm": 0.324, "abbe_number": null, "onset_of_direct_absorption_at_1_per_μm_eV": 2.57, "onset_above_band_gap_eV": 0.17, "onset_of_direct_absorption_at_10_per_μm_eV": 2.7, "direct_absorption_at_589_nm_per_μm": 0, "efficiency_of_an_ideal_solar_cell_0.5_μm_thick_by_direct_absorption_percent": 11.1}, "ground_state": {"method": "r²SCAN+rVV10", "program": "dft", "energy_above_hull_meV_per_atom": 0, "magnetic_order": "none"}, "notes_on_the_results": {"notes": ["Every transition is moved up by 0.34 eV, which without the coupling would make the least direct gap 3.09 eV, as in HSE06. The coupling narrows r²SCAN's least direct gap by 0.69 eV, to 2.06 eV, which the shift makes 2.40 eV. It narrows r²SCAN's band gap by 0.69 eV, and the same change turns the 3.09 eV in HSE06 into 2.40 eV.", "The polarisations' onsets lie close together: their spread, from where one reaches 1 per μm to where all do, is 0.04 eV.", "Up to 9 eV, the mean ε₂, smoothed by 0.1 eV, has peaks of 5.3 at 2.9 eV, 10 at 3.5 eV, 11 at 5.0 eV and 5.8 at 8.1 eV.", "The mean index rises by 0.5218 from 656 to 486 nm, for an Abbe number of 3.6, which doesn't count, since the crystal absorbs at or near those wavelengths.", "Sunlight (AM1.5G) offers 7.4 mA/cm² above the band gap of 2.40 eV, of which a film 500 nm thick on a mirror, with no reflection at its front, absorbs 5.8. With only the radiative loss of a perfect absorber with that gap, a film's efficiency would be 11.1%.", "Without the coupling, by the same functional and shift, absorption would reach 1 per μm at 3.33 eV, which is 0.24 eV above its band gap of 3.09 eV; the index at 589 nm would be 2.69; the Abbe number would be 9.4; a film's efficiency would be 2.1%."]}, "run_times": {"this_property": ["r²SCAN single point, 2 runs (12 atoms): 17 s (30 k-points) and 40 s (5×5×5 k-mesh) on 4 vCPUs (Intel Xeon).", "r²SCAN single point with band energies (12 atoms, 30 k-points, bands at 76 k-points): 18 s on 16 vCPUs (Intel Xeon).", "r²SCAN single point with band energies, 2 runs (12 atoms, 30 k-points): 28 s (bands at 28 k-points) and 40 s (bands at 27 k-points) on 4 vCPUs (Intel Xeon).", "HSE06 single point with band energies (12 atoms, 30 k-points, bands at 5 k-points): 30 s on 16 vCPUs (Intel Xeon).", "r²SCAN+SOC single point with band energies (12 atoms, 30 k-points, with a search for the band edges over many further k-points): 8.3 min on 16 vCPUs (Intel Xeon).", "r²SCAN+SOC single point with independent-particle optics (12 atoms, 36 k-points, 972-point k-mesh for the optics, 146 empty bands): 38 min on 32 vCPUs (Intel Xeon).", "r²SCAN single point with independent-particle optics (12 atoms, 36 k-points, 972-point k-mesh for the optics, 73 empty bands): 3.2 min on 16 vCPUs (Intel Xeon).", "r²SCAN single point with independent-particle optics (12 atoms, 60 k-points, 73 empty bands, k·p interpolation between the k-points): 15 min on 4 vCPUs (Intel Xeon).", "Together these used 24 vCPU-hours."]}}